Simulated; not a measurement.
{"formula": "InBO3", "space_group": "R-3c", "property": "point defect", "of": {"defect": "interstitial O"}, "method": {"name": "r²SCAN supercell at one k-point, searched from several starting structures in PBEsol, corrected for its size, and set against HSE06's band edges", "program": "VASP 6.6.1, with our DFT code for the band edges and the permittivity, our DFT code for the search for higher spins, and pydefect 0.10.1 for the correction", "known_error": "This sort of defect wasn't checked systematically, but donors' levels deeper than 0.1 eV were 0.4 eV from measured ones on average, and anion vacancies' 0.6 eV; formation energies were 0.5 eV off for Schottky and Frenkel pairs, nearly all in halides, and a like calculation of neutral oxygen vacancies was 0.8 eV off."}, "notes": ["Charges from +2 to −2 were calculated, in a supercell of 80 atoms whose images lie 9.7 Å apart. There, at one mean-value k-point, away from Γ, VASP relaxed 16 defect structures with PBEsol, and then, with r²SCAN, the best at each charge that the defect held. A relaxation stops, often at its first step in the second functional, once it is predicted to gain under 4 meV more in the first or 8 meV in the second, and that gain is counted. One that runs out of steps may have up to 50 meV left. The size correction (after Kumagai and Oba) uses a static permittivity of 9.3 to 9.5 by axis.", "The remaining notes are on the crystal's structure and ground state.", "The gap in r²SCAN is typically 20 to 30% too narrow, by our tests."], "caution": "Some of these results are doubtful; see the notes after them.", "values": {"host_band_gap_eV": 4.7, "stable_charges": null, "transition_levels": [{"charges": "+2/+1", "above_valence_band_eV": null, "below_conduction_band_eV": null}, {"charges": "+1/0", "above_valence_band_eV": null, "below_conduction_band_eV": null}, {"charges": "0/-1", "above_valence_band_eV": 2.53, "below_conduction_band_eV": 2.17}, {"charges": "-1/-2", "above_valence_band_eV": 2.9, "below_conduction_band_eV": 1.8}], "formation_energy_with_fermi_level_at_valence_band_top_eV": {"+2": null, "+1": 2.92, "0": 3.92, "-1": 6.45, "-2": 9.36}, "formation_energy_with_fermi_level_in_mid_gap_eV": 3.92, "growth_for_these_energies": {"favours_the_defect": "most", "chemical_potentials_from_elements_at_0_K_eV": {"O": -1.1}, "in_equilibrium_with": ["O₂ gas at 1000 K and 1 bar"]}, "opposite_growth": {"chemical_potentials_from_elements_at_0_K_eV": {"O": -3.38}, "in_equilibrium_with": ["elemental In", "solid B₂O₃ from the Materials Project"], "adds_to_formation_energy_eV": 2.29}, "unpaired_electrons": {"+2": null, "+1": 1, "0": 0, "-1": 1, "-2": 0}, "capture_of_a_carrier": {"charge_before": -1, "captures": "hole", "zero_phonon_line_eV": 2.53, "relaxation_energy_eV": null, "mean_phonon_energy_meV": null, "huang_rhys_factor": null, "classical_barrier_to_nonradiative_capture_eV": null, "emission_peak_if_radiative_eV": null, "emission_width_at_300_K_eV": null}}, "structure": {"cell": {"a": 4.841, "c": 15.511}, "sites": [["In", "6b", 0, 0, 0], ["B", "6a", 0, 0, 0.25], ["O", "18e", 0.2844, 0, 0.25]], "relaxed_in": "r²SCAN", "starting_structure": "a measured one from the Crystallography Open Database"}, "ground_state": {"method": "r²SCAN", "program": "our DFT code", "energy_above_hull_meV_per_atom": 0, "magnetic_order": "none"}, "notes_on_the_results": {"notes": ["Aligned by the mean electrostatic potential, HSE06's valence-band top lies 0.83 eV below r²SCAN's, and its conduction-band bottom 0.26 eV above r²SCAN's, whose gap is 3.61 eV with the supercell's settings. Unless it is said below, a deep level stays put while those edges move, so its depth changes by that edge's shift.", "At a charge of −2, it has 1 B at 1.43 Å and 2 In at 2.17 to 2.21 Å, and one O atom has moved 0.8 Å away from it. At a charge of −1, with one unpaired electron and 86% of the atoms' spin on two O, it has 1 B at 1.44 Å and 1 In at 2.12 Å, and one O atom has moved 0.8 Å away from it. At a charge of 0, it has 1 B at 1.37 Å and 1 O at 1.45 Å, and one O atom has moved 0.8 Å away from it. At a charge of +1, with one unpaired electron and 63% of the atoms' spin on two O, it has 1 O at 1.37 Å. At a charge of +2, it has 1 O at 1.36 Å and 1 B at 1.47 Å.", "From its element at 0 K, whatever else that would form, it costs 1.10 eV less.", "Where a closed shell's last filled and first empty orbitals lay close in energy and were at least partly localised, our DFT code relaxed it in r²SCAN both without spin and as a triplet. For the charge of +2, where they lay 0.07 eV apart, the triplet puts a hole into the valence band, and so isn't counted as a state of the defect; its total energy is 0.21 eV lower than the closed shell's. With the true, wider gap the defect might hold such a triplet, so the spin at +2 is unsure in r²SCAN. No state with opposed spins and no net moment was sought.", "For the charge of +2 the higher spin is passed over only for how its spread carriers are counted. With the true, wider gap the defect might hold them otherwise than in r²SCAN, and that spin might then be the lower. So the energy at a charge of +2 turns on that, and isn't settled. That leaves the list of stable charges and the level (+2/+1) unsettled.", "At a charge of −1 the defect can capture a hole from the valence-band top, which frees 2.53 eV. The energy that the atoms then give to phonons is uncertain, since before they move the captured carrier may lie partly in a band, so it isn't given, and nor is what follows from it. Any error in HSE06's gap passes into these energies. The hole is taken from its band's edge, though by this method it first traps itself in this crystal, by 0.49 eV, which would lower the zero-phonon line by as much.", "This method gives each carrier all of its band edge's move from r²SCAN to HSE06, or none of it, though a carrier may really take a part. Carriers that several atoms near the defect share are given none, which may leave the calculated state too low at a charge of +2 and +1. So the energy at a charge of +2 turns on that, and isn't settled. That leaves the list of stable charges and the levels (+2/+1) and (+1/0) unsettled.", "These numbers aren't settled, and are only for information. The charges that came out stable are +2, +1, 0, −1 and −2. With the Fermi level at the valence-band top, the formation energy came out at 2.88 eV at a charge of +2. Counted from the valence-band top, the runs put the level (+2/+1) at 0.04 eV and the level (+1/0) at 1.00 eV.", "O₂ is taken as no richer than at 1000 K and 1 bar, and all else is at 0 K. With the Fermi level less than 0.02 eV below the conduction-band bottom its energy is below zero, so it would form until it had pushed the Fermi level back.", "By this method, the last hole at a charge of +2 is bound hardly more deeply, if at all, than one that traps itself in the perfect crystal, which gains 0.49 eV with its self-interaction avoided. So it may belong or pass to the host, and that charge may not be stable. Each charge's spin was chosen in PBEsol, unless a triplet was run as above, and at a k-point that splits degenerate levels, so a higher one may be the true one. Only its likeliest places were calculated, so a lower one may have been missed. Only the nearest neighbours are listed, so longer bonds may be left out. HSE06 often makes so wide a gap too narrow, by a few tenths of an eV or, in the widest, by over 2 eV, so levels may lie further from one edge or both than is given, and one just inside the true gap may be missed. The edges' error also passes into the formation energies of charged states, and of those with a shallow or localised carrier."]}, "run_times": {"this_property": ["Our DFT code, r²SCAN single point (10 atoms, 108 k-points): 4 s on 4 vCPUs (AMD EPYC 9R45).", "Our DFT code, HSE06 single point (10 atoms, 4×4×4 k-mesh): 5 s on 16 vCPUs (AMD EPYC).", "Our DFT code, r²SCAN single point with band energies (10 atoms, 196 k-points, bands at 4 k-points): 6 s on 4 vCPUs (Intel Xeon 6975P-C).", "Our DFT code, r²SCAN DFPT Γ-point phonons, permittivity and Born charges with their ground state (10 atoms, 108 k-points, further k-points of its own for the field's response): 21 s on 4 vCPUs (Intel Xeon 6975P-C).", "pydefect, finite-size charge corrections, 17 runs: 2 to 4 s each on 4 vCPUs, summing to 40 s.", "Our DFT code, r²SCAN relaxation of a supercell's atoms, to compare its spins, 2 runs (81 atoms, 1 k-point): 55 s (2 steps) and 8.7 min (spin-polarised, 5 steps) on 4 vCPUs (Intel Xeon).", "Its runs, timed or not, include those on the perfect crystal, and any on an element, but not those behind its hull of competing phases."]}}